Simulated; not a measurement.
{"material": "amorphous SiO₂/largely crystalline HfO₂ with an oxide layer of 75% Zr and 25% Nb", "family": "dipole layers between amorphous silica and largely crystalline hafnia", "design": {"dopant": "Nb", "codopant": "Zr", "share": 75}, "added_cations_1e14_per_cm2": {"Nb": 1.81, "Zr": 5.44}, "method": "Learned potentials made this structure. NEP89 quenched the two films, and PET-MAD relaxed them, and then, with every mass set to 25 u, melted the middle of the stack at 5000 K, held it at 3200 K for 4.5 ps, cooled it to 1400 K in 9 ps and then to 100 K, and relaxed it. r²SCAN at 500 eV (PAW, Γ point, dipole correction) then relaxed it for up to 12 steps, towards 0.12 eV/Å. Atoms tagged 0 stayed where the potentials put them, and those tagged 2 moved as one body. The undoped stacks' and crystalline oxides' values were calculated beforehand in the DFT code, with the same PAW files. A threshold shift is the vacuum step of a blank, which is the same stack with a layer of HfO₂, less this stack's.", "check_against_measurements": "This method missed its check: for six elements, differences between mean shifts were 0.32 V off, where 0.25 was allowed and predicting no change gives 0.44. That supports a large change's direction, and not its size. The other quantities are unchecked. No measured shift was compared for Nb. No measured shift was compared for Zr.", "limits": "There is no silicon channel, gate metal or fixed charge, and the layer was put at the interface by hand. The potentials have no explicit long-range electrostatics. PET-MAD's energies favour large dipoles more than r²SCAN's do, so it probably exaggerates differences between layers. The slab's free faces can set its gap. The melt's height is fixed by an assumed volume for each oxide, which the added thickness mostly repeats.", "note": "This is one small glass. Its step scatters from glass to glass by 0.6 to 1.2 V, depending on the layer, so only the mean of many is a prediction. A state's shares are as the DFT code divides it among the atoms, and another division would give other shares.", "zero_of_the_shifts": "The blank only adds HfO₂ to HfO₂, which should shift nothing, yet its vacuum step lies 0.26 ± 0.05 V from that of the stack with no layer, for an unknown cause. So the zero of these shifts is unsure by about that much, and those from the blank were mostly more negative than the measured ones. This layer's mean shift is negative from the blank and positive from the stack with no layer, so the calculation doesn't show which way it moves a threshold.", "threshold_shift_of_all_cells_V": {"mean": -0.087, "standard_error": 0.065, "cells": 128, "mean_from_the_stack_with_no_layer": 0.178}, "r2SCAN": {"vacuum_step_hafnia_less_silica_eV": -1.655, "slab_gap_eV": 3.329, "highest_filled_state_shares": {"Si": 0.0, "O": 0.94, "Hf": 0.06, "Zr": 0.0, "Nb": 0.0}, "lowest_empty_state_shares": {"Si": 0.0, "O": 0.33, "Hf": 0.11, "Zr": 0.1, "Nb": 0.45}, "threshold_shift_V": 0.495, "largest_force_left_eV_per_angstrom": 0.073, "dopants": {"Nb": {"effective_coordination_number": 4.85, "oxygen_bond_angstrom": 1.914, "share_of_its_oxygens_on_Si": 0.4, "share_of_its_oxygens_on_Hf": 0.4}, "Zr": {"effective_coordination_number": 5.28, "oxygen_bond_angstrom": 2.089, "share_of_its_oxygens_on_Si": 0.32, "share_of_its_oxygens_on_Hf": 0.68}}, "Si_O_Si_bridges": 40, "oxygens_on_one_Si": 16, "O_O_bonds": 0}, "structure_from_the_learned_potentials": {"cell_angstrom": [10.5, 10.5, 30.0], "elements": "Si Si O O Si O Si O Si Si O O O O O O Si O O Si O O Si O O O O O Si O O O O Si O O Si Si O O Si O Si Si O O Si Si O O O O O O Si O O O O O O O Si O O Si O Si Si O O Si O O O O O O Hf O Hf O O O Hf O O O O O O O Hf O O Hf O O O Hf O Hf Hf Hf Hf O Hf O Hf Hf O Hf O O O O O Hf O O Hf Hf O O Hf Hf O O O O O O O O O Hf Hf O O O Hf O Hf Hf O O O O O Zr O O O O O O Zr Nb Zr Zr O O Zr O Nb Zr O O O", "tags": "0101000011100001110111100100111111100110000111000101011000111001111011102221111221112111112212221111212212212112212121122121211112111222112111121111111111111111111111111", "positions_angstrom": [[4.026, 0.804, 6.314], [0.24, 4.339, 11.343], [7.85, 9.579, 5.467], [7.835, 6.816, 9.975], [6.425, 9.243, 6.225], [7.815, 1.216, 8.681], [9.622, 6.257, 6.143], [5.628, 2.714, 8.961], [4.736, 7.688, 11.228], [2.633, 2.659, 10.797], [1.041, 5.663, 11.792], [0.784, 2.546, 5.623], [5.471, 4.987, 5.674], [0.204, 5.222, 5.442], [9.85, 6.064, 7.761], [5.285, 7.483, 9.668], [6.787, 1.909, 9.768], [1.724, 10.184, 9.92], [6.724, 6.075, 7.735], [6.418, 6.396, 9.277], [10.24, 4.44, 9.811], [3.661, 3.854, 10.452], [9.574, 4.122, 15.675], [9.876, 7.841, 5.796], [8.093, 5.905, 5.633], [4.344, 9.198, 11.699], [2.8, 4.302, 5.562], [1.184, 4.244, 7.635], [5.977, 5.847, 13.564], [6.075, 0.757, 10.635], [1.498, 6.329, 9.289], [2.352, 2.031, 9.348], [4.56, 0.63, 13.774], [4.757, 4.032, 9.259], [5.84, 5.032, 9.895], [3.598, 0.368, 7.847], [8.024, 10.09, 8.591], [1.726, 6.784, 10.834], [5.258, 6.647, 12.4], [4.524, 2.376, 6.157], [1.084, 0.961, 5.926], [5.212, 10.276, 5.841], [9.383, 9.387, 6.037], [8.002, 8.143, 10.876], [6.578, 8.552, 11.487], [3.229, 1.653, 11.918], [1.238, 4.073, 6.023], [2.177, 0.593, 8.636], [4.113, 4.438, 7.814], [7.035, 9.405, 13.806], [6.049, 7.687, 5.826], [3.257, 6.988, 11.079], [2.629, 0.649, 5.445], [8.456, 9.425, 10.003], [8.066, 8.105, 13.659], [6.734, 9.429, 7.827], [9.28, 9.691, 7.642], [1.032, 0.646, 7.513], [7.572, 2.807, 10.871], [1.261, 3.105, 11.495], [10.421, 10.268, 12.223], [10.432, 10.447, 5.344], [4.257, 4.004, 6.257], [0.896, 8.126, 11.155], [9.468, 4.069, 12.236], [1.167, 9.686, 11.367], [2.222, 9.883, 12.69], [0.467, 5.274, 8.655], [3.027, 0.729, 13.232], [8.838, 7.863, 12.239], [6.525, 4.415, 12.967], [6.55, 6.152, 6.14], [5.478, 9.774, 23.844], [7.944, 8.355, 22.501], [2.929, 9.898, 23.957], [6.54, 2.734, 19.943], [7.492, 1.361, 13.297], [0.138, 1.208, 21.877], [8.023, 0.265, 15.102], [10.452, 9.926, 24.0], [9.78, 1.351, 23.647], [4.079, 5.878, 19.412], [0.241, 8.234, 21.928], [2.669, 5.941, 16.582], [9.547, 4.689, 23.514], [9.472, 9.685, 19.904], [5.258, 8.496, 21.714], [1.466, 6.357, 20.245], [6.765, 10.441, 20.292], [5.612, 4.086, 17.733], [3.04, 6.556, 23.885], [7.968, 4.503, 22.33], [2.421, 9.825, 18.486], [0.544, 3.014, 23.794], [8.413, 6.381, 23.975], [6.7, 9.96, 22.274], [7.269, 6.753, 14.078], [9.935, 0.666, 15.268], [3.988, 3.172, 20.037], [1.019, 6.931, 16.561], [5.508, 1.299, 22.038], [4.721, 7.826, 19.875], [4.183, 8.238, 23.395], [1.873, 3.01, 22.268], [7.847, 9.673, 18.709], [2.696, 8.265, 21.981], [1.585, 9.961, 22.351], [1.286, 8.324, 15.247], [4.235, 1.051, 23.648], [10.306, 1.074, 19.668], [0.216, 4.685, 21.938], [9.605, 8.03, 23.552], [0.353, 6.441, 23.856], [6.256, 6.563, 20.506], [2.774, 4.803, 22.04], [6.89, 1.687, 15.98], [5.761, 1.742, 24.656], [5.036, 1.318, 19.982], [5.678, 1.204, 18.059], [8.631, 2.961, 24.356], [6.909, 6.33, 22.458], [9.658, 4.647, 20.13], [8.019, 0.871, 22.926], [6.474, 6.673, 16.728], [4.303, 4.938, 23.549], [5.716, 4.634, 19.862], [8.669, 3.57, 14.489], [0.993, 0.995, 18.046], [7.216, 9.519, 16.68], [3.459, 3.015, 23.718], [1.425, 10.13, 20.244], [5.449, 4.691, 21.925], [1.174, 3.197, 20.215], [5.532, 6.767, 23.832], [2.713, 1.147, 22.126], [1.666, 6.465, 22.287], [7.42, 2.583, 18.1], [4.006, 10.004, 19.76], [5.991, 4.294, 24.336], [3.905, 8.251, 17.896], [5.864, 10.29, 12.297], [7.717, 4.876, 19.116], [10.319, 7.692, 19.788], [6.82, 2.808, 23.416], [9.177, 8.76, 14.651], [3.824, 2.704, 15.649], [3.215, 0.538, 17.069], [6.204, 8.454, 18.747], [1.132, 8.228, 18.13], [8.256, 5.999, 17.523], [2.005, 1.026, 14.491], [10.28, 5.695, 18.506], [5.01, 5.424, 14.79], [8.628, 0.917, 18.119], [8.824, 7.819, 18.259], [8.567, 3.909, 16.961], [4.936, 1.005, 16.045], [7.885, 3.17, 12.741], [1.835, 2.072, 16.439], [2.504, 4.49, 19.421], [2.561, 3.584, 17.659], [9.102, 6.49, 20.811], [4.198, 4.568, 16.397], [9.789, 5.79, 15.886], [5.586, 8.336, 16.888], [0.48, 9.846, 14.194], [0.495, 3.406, 15.807], [9.144, 2.755, 19.642], [4.868, 9.452, 15.633]]}, "structure_after_r2SCAN": {"cell_angstrom": [10.5, 10.5, 30.0], "elements": "Si Si O O Si O Si O Si Si O O O O O O Si O O Si O O Si O O O O O Si O O O O Si O O Si Si O O Si O Si Si O O Si Si O O O O O O Si O O O O O O O Si O O Si O Si Si O O Si O O O O O O Hf O Hf O O O Hf O O O O O O O Hf O O Hf O O O Hf O Hf Hf Hf Hf O Hf O Hf Hf O Hf O O O O O Hf O O Hf Hf O O Hf Hf O O O O O O O O O Hf Hf O O O Hf O Hf Hf O O O O O Zr O O O O O O Zr Nb Zr Zr O O Zr O Nb Zr O O O", "tags": "0101000011100001110111100100111111100110000111000101011000111001111011102221111221112111112212221111212212212112212121122121211112111222112111121111111111111111111111111", "positions_angstrom": [[4.026, 0.804, 6.314], [0.227, 4.347, 11.355], [7.85, 9.579, 5.467], [7.795, 6.833, 9.992], [6.425, 9.243, 6.225], [7.815, 1.216, 8.681], [9.622, 6.257, 6.143], [5.628, 2.714, 8.961], [4.703, 7.73, 11.196], [2.61, 2.669, 10.78], [1.026, 5.676, 11.803], [0.784, 2.546, 5.623], [5.471, 4.987, 5.674], [0.204, 5.222, 5.442], [9.85, 6.064, 7.761], [5.258, 7.499, 9.643], [6.796, 1.919, 9.753], [1.739, 10.169, 9.914], [6.724, 6.075, 7.735], [6.395, 6.406, 9.269], [10.24, 4.45, 9.821], [3.646, 3.855, 10.438], [9.444, 4.186, 15.632], [9.876, 7.841, 5.796], [8.093, 5.905, 5.633], [4.295, 9.238, 11.669], [2.8, 4.302, 5.562], [1.184, 4.244, 7.635], [5.936, 5.862, 13.522], [6.074, 0.793, 10.638], [1.484, 6.336, 9.299], [2.318, 2.037, 9.339], [4.508, 0.704, 13.763], [4.753, 4.031, 9.254], [5.816, 5.047, 9.897], [3.598, 0.368, 7.847], [8.024, 10.09, 8.591], [1.705, 6.796, 10.84], [5.247, 6.718, 12.383], [4.524, 2.376, 6.157], [1.084, 0.961, 5.926], [5.212, 10.276, 5.841], [9.383, 9.387, 6.037], [7.968, 8.172, 10.872], [6.543, 8.622, 11.441], [3.194, 1.65, 11.893], [1.238, 4.073, 6.023], [2.177, 0.593, 8.636], [4.113, 4.438, 7.814], [6.941, 9.409, 13.803], [6.049, 7.687, 5.826], [3.235, 7.009, 11.071], [2.629, 0.649, 5.445], [8.47, 9.433, 10.001], [7.996, 8.125, 13.666], [6.734, 9.429, 7.827], [9.28, 9.691, 7.642], [1.032, 0.646, 7.513], [7.596, 2.84, 10.824], [1.254, 3.121, 11.503], [10.389, 10.31, 12.17], [10.432, 10.447, 5.344], [4.257, 4.004, 6.257], [0.874, 8.134, 11.178], [9.459, 4.072, 12.258], [1.152, 9.698, 11.353], [2.178, 9.906, 12.701], [0.467, 5.274, 8.655], [2.971, 0.763, 13.226], [8.772, 7.881, 12.252], [6.484, 4.453, 12.885], [6.55, 6.152, 6.14], [5.199, 9.791, 23.778], [7.665, 8.372, 22.436], [2.65, 9.915, 23.892], [6.372, 2.792, 19.912], [7.424, 1.375, 13.246], [-0.135, 1.236, 21.809], [7.916, 0.323, 15.066], [10.173, 9.942, 23.934], [9.501, 1.368, 23.582], [3.889, 5.92, 19.3], [-0.025, 8.261, 21.872], [2.515, 6.022, 16.45], [9.268, 4.705, 23.449], [9.244, 9.744, 19.844], [4.985, 8.507, 21.649], [1.196, 6.31, 20.179], [6.551, 10.487, 20.248], [5.468, 4.107, 17.676], [2.761, 6.572, 23.819], [7.689, 4.52, 22.265], [2.233, 9.895, 18.424], [0.265, 3.031, 23.728], [8.134, 6.398, 23.909], [6.421, 9.976, 22.208], [7.216, 6.761, 14.095], [9.825, 0.732, 15.202], [3.828, 3.207, 19.955], [0.866, 6.99, 16.491], [5.229, 1.316, 21.973], [4.523, 7.864, 19.788], [3.904, 8.254, 23.33], [1.594, 3.027, 22.202], [7.627, 9.758, 18.641], [2.417, 8.281, 21.916], [1.306, 9.978, 22.285], [1.2, 8.43, 15.246], [3.956, 1.068, 23.582], [10.114, 1.134, 19.576], [-0.046, 4.676, 21.878], [9.326, 8.047, 23.486], [0.074, 6.458, 23.79], [6.062, 6.612, 20.416], [2.495, 4.819, 21.975], [6.766, 1.742, 15.909], [5.482, 1.758, 24.59], [4.875, 1.358, 19.896], [5.609, 1.223, 18.015], [8.352, 2.978, 24.29], [6.63, 6.346, 22.392], [9.505, 4.745, 20.014], [7.74, 0.888, 22.861], [6.217, 6.703, 16.71], [4.024, 4.955, 23.484], [5.54, 4.679, 19.778], [8.542, 3.594, 14.465], [0.836, 1.04, 17.974], [7.036, 9.566, 16.614], [3.18, 3.032, 23.653], [1.191, 10.134, 20.168], [5.169, 4.771, 21.843], [0.987, 3.197, 20.139], [5.253, 6.784, 23.766], [2.434, 1.163, 22.061], [1.388, 6.482, 22.221], [7.293, 2.671, 18.069], [3.797, 10.064, 19.708], [5.712, 4.311, 24.27], [3.695, 8.305, 17.832], [5.81, 10.326, 12.282], [7.548, 4.936, 19.028], [10.104, 7.789, 19.699], [6.542, 2.825, 23.351], [9.103, 8.799, 14.646], [3.699, 2.798, 15.616], [3.12, 0.671, 17.103], [5.983, 8.542, 18.677], [0.951, 8.268, 18.082], [8.068, 6.075, 17.426], [1.94, 1.082, 14.471], [10.064, 5.809, 18.376], [4.942, 5.427, 14.718], [8.484, 0.978, 18.061], [8.588, 7.888, 18.207], [8.439, 3.985, 16.916], [4.813, 1.105, 16.0], [7.841, 3.192, 12.697], [1.724, 2.159, 16.405], [2.339, 4.518, 19.403], [2.404, 3.689, 17.611], [8.924, 6.536, 20.736], [4.07, 4.675, 16.337], [9.634, 5.854, 15.787], [5.379, 8.403, 16.819], [0.392, 9.914, 14.155], [0.36, 3.464, 15.771], [8.97, 2.832, 19.552], [4.657, 9.54, 15.601]]}, "run_times": ["melt and quench of 2 cells with the learned potential PET-MAD, 64 runs (169 atoms): 2,537 to 5,374 s each on 4 vCPUs (AMD EPYC, Intel Xeon).", "r²SCAN relaxation, 128 runs (169 atoms): 93 to 1,081 s each on 16 vCPUs (AMD EPYC, Intel Xeon).", "HSE06 single point, 4 runs (169 atoms): 486 to 819 s each on 16 vCPUs (AMD EPYC, Intel Xeon)."]}